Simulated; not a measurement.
{"formula": "HoBi", "space_group": "Fm-3m", "property": "Seebeck coefficient against doping and temperature", "of": {"carriers": "holes"}, "method": {"name": "Boltzmann equation at a constant relaxation time, on HSE06's bands without spin–orbit coupling, as our own script fitted them to its levels and r²SCAN's", "program": "Our DFT code and BoltzTraP2 26.3.1", "known_error": "In our tests on five undoped semimetals at 300 K, it had the wrong sign in two, and missed the measured coefficients by 8 to 79 μV/K, while it gave another, Fe₂VAl, a false gap of about 1 eV. In later tests with our DFT code on ScAs and WSi₂, whose bands overlap by over 1 eV, it had the right signs, and missed their small coefficients by up to 7 μV/K. Our only test on a doped crystal whose bands overlap by over 0.1 eV in r²SCAN was Cu₃SbSe₄, which is really a semiconductor, and there it missed measured coefficients by up to 370 μV/K. Those tests were with spin–orbit coupling."}, "notes": ["Each mass is that of one parabolic band with as many holes and the same conductivity or Seebeck coefficient. Those are of the holes alone, and count the undoped crystal's own among them.", "While one sign of carrier conducts, the coefficient depends on how the relaxation time changes with energy, and not on its length. The second set of values has scattering in proportion to the density of states, which in doped crystals missed measurements by more, nearly always falling short, and sometimes had the wrong sign. Among undoped semimetals it had the measured sign in CoSi, NbP, NbAs, TaAs and ScAs, but on r²SCAN's bands not in Fe₂VAl.", "Doping only moves the Fermi level in the static crystal's bands, which is crude at 10²¹ per cm³. Phonon drag and polarons are left out, and whether the crystal can be so doped or so heated isn't calculated.", "The remaining notes are on the crystal's structure and ground state.", "Ho is calculated as trivalent, with its 4f electrons held in the core, so their moment and levels are left out. Its PAW file is pslibrary's, regenerated with an added f projector that was set by agreement with VASP.", "The ground state's values with spin–orbit coupling are our DFT code's without it, plus the changes that VASP finds in r²SCAN, since our DFT code can't add it with our PAW files that hold 4f electrons in the core."], "caution": "Some of these results are doubtful; see the notes after them.", "values": {"net_doping_per_cm3": [1e+18, 1e+19, 1e+20, 1e+21], "seebeck_coefficient_microvolt_per_K": {"300 K": [-5, -5, -5, 5], "600 K": [-10, -10, -8, 9], "900 K": [-14, -13, -12, 13]}, "seebeck_coefficient_with_scattering_by_density_of_states_microvolt_per_K": {"300 K": [0, 0, 0, 4], "600 K": [0, 0, 0, 5], "900 K": [0, 0, 0, 3]}, "conductivity_over_relaxation_time_1e18_per_ohm_m_s": {"300 K": [120, 120, 110, 110], "600 K": [120, 120, 110, 110], "900 K": [120, 120, 120, 120]}, "undoped_seebeck_coefficient_microvolt_per_K": {"300 K": -5, "600 K": -10, "900 K": -14}, "undoped_seebeck_coefficient_with_scattering_by_density_of_states_microvolt_per_K": {"300 K": 0, "600 K": -1, "900 K": 0}, "undoped_conductivity_over_relaxation_time_1e18_per_ohm_m_s": {"300 K": 120, "600 K": 120, "900 K": 120}, "undoped_carriers_of_each_sign_per_cm3": {"300 K": 4.2e+20, "600 K": 4.3e+20, "900 K": 4.5e+20}, "fermi_level_below_the_valence_band_top_eV": {"300 K": [0.7, 0.7, 0.73, 1.02], "600 K": [0.7, 0.71, 0.73, 1.02], "900 K": [0.71, 0.71, 0.74, 1.01]}, "conductivity_mass_in_electron_masses": {"300 K": [0.21, 0.21, 0.21, 0.28], "600 K": [0.21, 0.21, 0.22, 0.28], "900 K": [0.22, 0.22, 0.22, 0.29]}, "seebeck_mass_in_electron_masses": {"300 K": [0.31, 0.31, 0.31, 0.4], "600 K": [0.31, 0.31, 0.32, 0.39], "900 K": [0.32, 0.32, 0.33, 0.4]}, "highest_power_factor_over_relaxation_time_1e10_W_per_m_K2_s": {"300 K": 0.23, "600 K": 0.91, "900 K": 1.9}, "doping_at_that_power_factor_per_cm3": {"300 K": 1e+21, "600 K": 1e+21, "900 K": 1e+21}, "seebeck_coefficient_at_that_power_factor_microvolt_per_K": {"300 K": 5, "600 K": 9, "900 K": 13}, "overlap_of_these_bands_eV": 1.09}, "structure": {"cell": {"a": 6.24}, "sites": [["Ho", "4a", 0, 0, 0], ["Bi", "4b", 0.5, 0.5, 0.5]], "relaxed_in": "r²SCAN+rVV10", "starting_structure": "a measured one from the Crystallography Open Database"}, "ground_state": {"method": "r²SCAN+rVV10", "program": "our DFT code", "energy_above_hull_meV_per_atom": 0, "magnetic_order_without_4f_moments": "none"}, "notes_on_the_results": {"notes": ["The bands are r²SCAN's, corrected by a fit to HSE06's own levels at 58 k-points. Near the edges the fit misses a point that is left out of it by about 1 meV, on average.", "The bands have an overlap of 1.09 eV, against an overlap of 1.07 eV in r²SCAN. A narrow gap or an overlap can change much with the method, and these results with it. The 4f electrons of Ho are held in the core. That leaves out their moments, which would scatter the carriers, and their levels, which may lie in the gap and trap them.", "Within 0.3 eV of their top, the valence bands have maxima at Γ (one valley, shared by 3 bands).", "These bands leave out spin–orbit coupling, which our DFT code can't give with the PAW files that we made to hold 4f in the core. It would change the coefficient wherever it splits or moves a band's edge, and may well split the holes', which several bands share. In VASP's r²SCAN, the bands have an overlap of 1.48 eV with it, and an overlap of 1.04 eV without.", "BoltzTraP2 interpolated the bands from 596 k-points that symmetry leaves distinct, and misses further points in and around the overlap by about 2 meV.", "If the real crystal has a gap, even HSE06 may leave it too narrow or closed, since the structure was relaxed without one, which can move the bonds that set it.", "The undoped crystal's own electrons and holes change the coefficient by 10 μV/K or more up to 10²⁰ per cm³ at 300 K, up to 10²¹ at 600 K and up to 10²¹ at 900 K, and the second set's often at heavier doping and lower temperature too. Those values, of which some even have their sign reversed, hang on the overlap, and on giving electrons and holes the same relaxation time.", "The undoped values hang on the overlap, and the coefficient above all on the assumption that electrons and holes have the same relaxation time.", "The highest power factor is sought among the dopings of 10¹⁷ to 10²¹ per cm³ that give the coefficient the carriers' own sign, and leave the Fermi level within 0.5 eV of the overlap. At 300, 600 and 900 K it is still rising at one of those limits. At 300, 600 and 900 K its coefficient is under 100 μV/K in size, so the carriers' own conduction of heat would leave a poor thermoelectric."]}, "run_times": {"this_property": ["Our DFT code, r²SCAN single point, 2 runs (2 atoms): 3 s (5×5×5 k-mesh) and 6 s (15×15×15 k-mesh) on 4 vCPUs (Intel Xeon).", "Our DFT code, r²SCAN single point with band energies, 8 runs (2 atoms): from 4 s (9×9×9 k-mesh, bands at 132 k-points) to 10 s (1,024 k-points, bands at 241 k-points) on 4 vCPUs (Intel Xeon), summing to 48 s.", "Gaussian-process model of a hybrid's correction to the bands, 3 runs: 1 to 2 s each on 4 vCPUs (AMD EPYC), summing to 4 s.", "Our DFT code, HSE06 single point with band energies, 2 runs (2 atoms, 5×5×5 k-mesh, light settings): 52 s (bands at 20 k-points) and 60 s (bands at 28 k-points) on 16 vCPUs (AMD EPYC).", "BoltzTraP2, band interpolation and Boltzmann transport (2 atoms, 6 bands, 596 irreducible k-points): 31 s on 4 vCPUs (AMD EPYC).", "BoltzTraP2, band interpolation and search for valleys (2 atoms, 6 bands, 596 irreducible k-points): 35 s on 4 vCPUs (AMD EPYC).", "Together these used 38 vCPU-minutes."]}}